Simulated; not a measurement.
{"formula": "Y4Ir2Cu", "space_group": "R-3m", "property": "Mössbauer parameters", "of": {"nucleus": "193Ir"}, "method": {"name": "r²SCAN", "program": "dft", "known_error": "These runs use's own PAW data, which differ from the ground state's."}, "notes": ["Spin–orbit coupling is left out, which can move the gradients at and beside Ir. In our tests it moved some heavy elements' by next to nothing, and Bi's in Bi₂Se₃ by over half."], "values": {"sites": {"Ir": {"isomer_shift_mm_per_s": 2.37, "quadrupole_splitting_mm_per_s": 0.07, "Vzz_1e21_V_per_m2": 0.46, "asymmetry": 0, "Vzz_axis": "along c (towards a neighbouring Y)"}}}, "structure": {"cell": {"a": 4.832, "c": 23.518}, "sites": [["Y", "6c", 0, 0, 0.1267], ["Y", "6c", 0, 0, 0.377], ["Ir", "6c", 0, 0, 0.2511], ["Cu", "3a", 0, 0, 0]], "relaxed_in": "r²SCAN", "starting_structure": "a calculated one from the Alexandria database"}, "ground_state": {"method": "r²SCAN", "program": "dft", "energy_above_hull_meV_per_atom": 17, "magnetic_order": "none"}, "notes_on_the_results": {"notes": ["The parameters are for atoms at rest. Velocities are for the γ ray of 73 keV. The splitting has the sign of eQVzz, for the ground level's tabulated quadrupole moment Q of +751 mb (Stone, IAEA, INDC(NDS)-0833, 2021).", "At Ir, a coarser mesh of k-points changes the quadrupole splitting by 0.01 mm/s.", "By Löwdin's projections in the DFT code, Ir's d orbitals hold 8.18 electrons, and dxy + dx²−y² − (dxz + dyz)/2 − dz² is +0.01, with z along the axis of Vzz. These counts move charge from anions to cations, so they compare only between sites with like neighbours, and to about 0.03 electron. A positive imbalance makes Vzz more positive, but uneven p orbitals, which aren't counted, often outweigh it.", "The isomer shift is against Ir metal, from the density at the nucleus by a straight line that is fitted to the measured shifts of 7 sites. So few sites make the known error itself unsure, and five of them are complex ions, which we calculated in salts of our own choice."]}, "run_times": {"this_property": ["r²SCAN single point with electric field gradients (7 atoms, 2,916 k-points): 76 s on 4 vCPUs (Intel Xeon).", "r²SCAN single point with electric field gradients on a coarser k-mesh as a check (7 atoms, 1,323 k-points): 71 s on 4 vCPUs (Intel Xeon).", "r²SCAN single point (7 atoms, 500 k-points): 19 s on 4 vCPUs (AMD EPYC).", "Together these used 11 vCPU-minutes."]}}